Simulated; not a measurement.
{"formula": "Pa(HPO3)2", "space_group": "P-3m1", "property": "band gap", "method": {"name": "HSE06, without phonons or spin–orbit coupling", "program": "dft", "known_error": "We have no test on such magnets, and in our tests on four magnetic dioxides of actinides HSE06 missed the measured gap by 0.3 eV on average."}, "notes": ["Spin–orbit coupling, which is left out, splits a partly filled f shell, and may change this gap markedly.", "The remaining notes are on the crystal's structure and ground state.", "Few compounds of Pa have been made, so a missing competing phase is likelier than usual.", "A partly filled 5f shell has several states in r²SCAN, and a calculation can end in one that is up to 0.1 eV per atom above the lowest, with another gap and another ranking of the magnetic orders.", "r²SCAN puts the filled 5f levels of protactinium too high and the empty ones too low, so the real gap may be much wider than r²SCAN's, as it was by 1.5 to 2 eV in our tests of three dioxides.", "r²SCAN+rVV10 can choose the wrong magnetic order, or give one to a crystal that really has none."], "caution": "The crystal's structure or ground state is in some doubt; see the notes after the results.", "values": {"band_gap_eV": 3.54, "gap_type": "direct", "valence_top_at": "M", "conduction_bottom_at": "M", "least_direct_gap_eV": 3.54, "band_gap_with_spin_orbit_eV": null, "sizes_of_the_largest_moments_within_atomic_spheres_μB": {"Pa": 0.81}}, "structure": {"cell": {"a": 5.782, "c": 5.202}, "sites": [["Pa", "1a", 0, 0, 0], ["H", "2d", "1/3", "2/3", 0.4037], ["P", "2d", "1/3", "2/3", 0.6725], ["O", "6i", 0.1878, 0.8122, 0.7591]], "relaxed_in": "r²SCAN+rVV10", "starting_structure": "a calculated one, made by putting other elements into a structure from the Materials Project or the Crystallography Open Database and relaxing it with the learned potential PET-OMat"}, "ground_state": {"method": "r²SCAN+rVV10", "program": "dft", "energy_above_hull_meV_per_atom": 0, "band_gap_eV": 1.38, "band_gap_with_spin_orbit_eV": 1.16, "magnetic_order": "ferromagnetic", "kind_of_order_is_decided_in_this_method": false}, "notes_on_the_results": {"notes": ["Both edges belong to the majority spin.", "The valence bands are as high at K, to within 0.01 eV.", "HSE06 with spin–orbit coupling isn't set up here for magnets. The change that the coupling makes in r²SCAN+rVV10 would leave a gap of 3.32 eV, but what it does to this partly filled shell there needn't hold in HSE06.", "The remaining notes are on the crystal's structure and ground state.", "The ground state's moments on protactinium are the spins alone, without the orbital moments that spin–orbit coupling brings. The real moments on protactinium, and their order, may be quite different, or they may vanish.", "The magnetic order is undecided, since the lowest states are too close to rank with confidence.", "The gap depends on the order: in r²SCAN+rVV10 and on the same k-points, another state, with opposed spins and no net moment, has a gap that is 0.09 eV wider."]}, "run_times": {"this_property": ["HSE06 single point with band energies, 2 runs (11 atoms, 48 k-points, bands at 2 k-points, spin-polarised): 22 to 41 s each on 16 vCPUs.", "PBEsol+U single point, 2 runs (11 atoms, 18 k-points, spin-polarised): 5 s each on 4 vCPUs (AMD EPYC).", "PBEsol+U search for the lowest filling of the orbitals (11 atoms, 18 k-points, spin-polarised, light settings): 3 s on 4 vCPUs (AMD EPYC).", "Together these used 18 vCPU-minutes."]}}